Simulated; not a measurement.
{"material": "amorphous Sb₄₆S₅₄", "nominal_atomic_percent": {"S": 54.0, "Sb": 46.0}, "how_its_cells_were_made": "A learned potential (a NEP) cooled 6 melts of about 100 atoms (starting temperature 1200 K) at 0.7 to 2.1 K/ps, under 0.3 GPa, and another, PET-MAD, annealed them. VASP, in r²SCAN+rVV10 without spin, then relaxed each glass's atoms and volume at 0 K. The melts were cooled under a load, which was chosen to bring six trial glasses near their measured densities. So fast a quench leaves more disorder than a real glass has, and the composition may really crystallise or unmix.", "cell": "Number 3 of 6. One cell's values scatter about the glass's.", "atoms_in_the_cell": {"S": 54, "Sb": 46}, "structure": {"method": "A learned potential's quench, last relaxed in r²SCAN+rVV10 by our DFT code.", "cubic_cell_side_angstrom": 14.137, "positions_angstrom": {"S": [[11.03, 6.49, 11.61], [1.79, 1.53, 12.75], [10.96, 11.52, 8.38], [0.5, 9.61, 2.63], [13.11, 12.64, 2.55], [10.82, 9.65, 2.88], [12.69, 6.69, 1.4], [1.17, 12.95, 5.95], [4.63, 2.56, 3.84], [2.09, 0.28, 3.05], [9.88, 0.94, 8.62], [6.88, 8.17, 5.7], [4.49, 12.51, 11.57], [4.47, 5.89, 10.08], [9.04, 6.42, 1.78], [3.2, 11.34, 8.53], [4.74, 0.37, 0.78], [9.5, 8.51, 8.52], [6.49, 9.84, 2.32], [10.85, 0.7, 0.5], [14.06, 3.38, 1.14], [9.72, 13.4, 11.52], [13.35, 1.8, 8.42], [1.48, 3.92, 10.13], [8.77, 1.73, 4.74], [5.69, 3.39, 6.89], [4.59, 7.56, 0.5], [8.2, 4.58, 12.64], [2.45, 4.28, 6.35], [6.78, 10.89, 8.33], [1.81, 12.34, 0.12], [5.89, 3.94, 1.05], [14.04, 2.06, 4.86], [2.67, 5.02, 13.31], [2.08, 7.51, 8.2], [8.58, 5.32, 5.34], [11.89, 13.61, 5.95], [13.3, 13.11, 12.46], [11.61, 10.29, 11.37], [6.94, 9.75, 12.68], [3.4, 8.66, 3.48], [13.1, 4.75, 6.97], [12.04, 2.12, 11.57], [2.78, 0.64, 8.68], [6.83, 2.5, 9.91], [2.81, 5.27, 2.79], [10.08, 4.17, 9.33], [11.22, 3.97, 3.22], [3.05, 8.84, 11.6], [5.0, 13.7, 6.05], [13.77, 7.52, 5.26], [8.51, 12.08, 0.85], [14.05, 8.11, 12.71], [12.75, 7.78, 8.96]], "Sb": [[3.3, 10.08, 5.54], [11.85, 4.38, 0.87], [7.7, 10.39, 6.04], [0.33, 0.19, 0.17], [7.77, 6.89, 9.08], [8.64, 6.91, 11.89], [11.64, 8.41, 13.03], [0.59, 3.64, 12.77], [1.24, 12.89, 8.37], [8.73, 4.17, 3.02], [4.58, 4.7, 5.12], [9.42, 10.5, 10.03], [3.62, 3.16, 1.66], [5.11, 2.26, 11.69], [5.61, 4.87, 12.89], [12.03, 1.99, 6.35], [5.61, 11.76, 4.53], [2.16, 6.64, 10.57], [7.28, 0.63, 2.99], [11.05, 12.5, 13.38], [4.82, 10.84, 13.37], [0.44, 4.55, 4.92], [8.14, 3.34, 6.63], [6.13, 13.41, 13.18], [4.62, 7.85, 6.87], [12.67, 10.47, 1.47], [8.99, 2.66, 11.03], [0.45, 9.27, 8.53], [8.57, 1.83, 0.67], [8.3, 9.61, 0.65], [4.8, 13.23, 8.56], [3.45, 12.73, 1.91], [0.91, 9.98, 11.42], [2.3, 6.82, 0.93], [11.31, 0.15, 2.94], [11.75, 0.04, 10.16], [12.51, 3.78, 9.78], [2.6, 0.78, 5.46], [9.73, 13.19, 7.06], [11.95, 6.94, 6.78], [5.62, 8.89, 9.35], [5.52, 7.61, 2.83], [0.02, 9.95, 5.0], [11.0, 7.12, 3.15], [3.74, 3.53, 9.42], [9.03, 12.51, 3.22]]}}, "density": {"method": "The volume that VASP's r²SCAN+rVV10 gave after the learned potential's quench.", "known_error": "It was about 4% under the measured density in 32 chalcogenide glasses and films.", "g_per_cm3": 4.31}, "thermal_conductivity": {"method": "Calculated by the harmonic theory of Allen and Feldman, in r²SCAN+rVV10 without spin, by our plane-wave PAW DFT code. That relaxed the cell's atoms again at its volume, to 0.003 eV/Å, and found its force constants by perturbation theory, at 300 eV and Γ. They were interpolated to 4×4×4 wavevectors. The long-ranged forces of the Born charges are left out in this cell, where the filled and empty levels at that k-point, which may be a defect's, lie within 0.5 eV, and the levels there are smeared by 0.05 eV. A mode's diffusivity sums its couplings to the others by the heat flux, and we gave that sum's delta function a Gaussian's standard deviation of 0.44 meV, which is four spacings of the lower half of the modes. The modes have Bose–Einstein statistics, and the structure is frozen at every temperature. Anharmonicity, the long free paths of sound waves, any electrons' heat and a film's interfaces are left out.", "known_error": "It usually reads low, and it failed its check on changes. For about 35 chalcogenide glasses and films at room temperature, it gave a median of about 0.75 of the measured value, and 0.6 to 1.15 for eight in ten. Most bulk selenides read about 0.7, as did Ge₂Sb₂Te₅, the best-measured film, while one laboratory's films and two Te-rich glasses mostly read high. It followed the changes among bulk Ge–Ga–Se glasses, but among like tellurides it did worse than assuming none. Other temperatures are unchecked, and many such glasses soften or crystallise below 600 K.", "at_300_k_w_per_m_k": 0.184, "along_x_y_and_z_at_300_k_w_per_m_k": [0.192, 0.18, 0.18], "by_temperature_w_per_m_k": {"100 K": 0.152, "150 K": 0.169, "200 K": 0.177, "250 K": 0.181, "300 K": 0.184, "400 K": 0.187, "500 K": 0.188, "600 K": 0.189}}, "notes_on_the_results": {"remarks": ["1 of the 6 melts showed Bragg peaks at first, and ended amorphous only when cooled again, faster."]}, "run_times": ["r²SCAN+rVV10 relaxation, perturbation theory and Allen–Feldman sums in our DFT code (100 atoms): 655 s on 16 vCPUs (AMD EPYC)."]}